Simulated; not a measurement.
{"formula": "EuCuGa3", "space_group": "I4mm", "property": "Bader charges", "method": {"name": "r²SCAN, with Bader's analysis of the density", "program": "our DFT code", "known_error": "In our tests on over 100 crystals, our DFT code's and VASP's mean charges of an element differed by 0.01 e in the median, and by about 0.3 e at most, in perchlorates, where our DFT code's match a calculation with all the electrons."}, "notes": ["Sites are numbered by element in the order of the structure's list, and are given only where an element's atoms differ by 0.05 e or more.", "A Bader charge is not an oxidation state: in a salt it's usually smaller, and in an alloy it also counts how the atoms share the space.", "Our own script averages the atoms' charges, and gives any maximum of the density on a bond between two like atoms of a non-metal or metalloid to those atoms.", "Electrons between the atoms, as in an electride, count as an atom's unless the density has a maximum there.", "The remaining notes are on the crystal's structure and ground state.", "r²SCAN puts Eu's filled 4f levels too high, which narrows the gap of a compound of divalent Eu or closes it, and its volume can be 5% too small.", "r²SCAN can choose the wrong magnetic order in a metal."], "values": {"mean_charges_e": {"Eu": 1.33, "Cu": -0.56, "Ga": -0.26}, "charges_of_unlike_sites_e": {"Ga1": -0.46, "Ga2": -0.16}, "mean_basin_volumes_Å3": {"Eu": 19.7, "Cu": 16.9, "Ga": 19.0}}, "structure": {"cell": {"a": 4.218, "c": 10.531}, "sites": [["Eu", "2a", 0, 0, 0], ["Cu", "2a", 0, 0, 0.3734], ["Ga", "2a", 0, 0, 0.6017], ["Ga", "4b", 0, 0.5, 0.2536]], "relaxed_in": "r²SCAN", "starting_structure": "a measured one from the Crystallography Open Database"}, "ground_state": {"method": "r²SCAN", "program": "our DFT code", "energy_above_hull_meV_per_atom": 0, "magnetic_order": "antiferromagnetic"}, "run_times": {"this_property": ["Our DFT code, r²SCAN single point with Bader charges (10 atoms, 576 k-points, spin-polarised): 94 s on 16 vCPUs (AMD EPYC)."]}}